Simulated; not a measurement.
{"formula": "Ra2SrUO6", "space_group": "P2_1/c", "property": "refractive index and optical absorption", "method": {"name": "r²SCAN by independent particles, moved to HSE06's gap, without excitons, local fields, phonons or spin–orbit coupling", "program": "dft", "known_error": "In our tests on 54 crystals with direct gaps over 1.2 eV, it missed the refractive index measured below the gap by 3% on average, while Abbe numbers were about a quarter too high, and absorption near the edge was often only half the measured."}, "notes": ["With an empty 5f shell, the real absorption can begin far under HSE06's gap. UO₃'s begins about 1 eV under it (Wei et al., Chem. Sci. 16, 6744, 2025), and uranyl salts absorb from 2.5 eV (Skrodzki et al., Sci. Rep. 8, 11629, 2018), though our HSE06 gives UO₂F₂ a gap of 5.0 eV. If p, d or f levels of uranium form a band edge, spin–orbit coupling mixes them, which can brighten a weak or forbidden transition, though not one that parity forbids. r²SCAN misplaces the f levels of uranium, so the transitions from or to them are unreliable.", "The onsets share the error of HSE06's gap. In our three tests on gaps that end in an empty f level, HSE06 without spin–orbit coupling lay 0 to 1.1 eV above the measured optical gap.", "The remaining notes are on the crystal's structure and ground state.", "Nearly all the compounds of Ra from which the hull is built are copies of like elements' compounds, so a missing competing phase is likelier than usual.", "Where empty 5f levels set the gap, that in r²SCAN can be far narrower than a hybrid functional's, and we haven't tested it against measurement.", "With spin–orbit coupling a gap in r²SCAN is usually too narrow, so it needn't be nearer the real one than the gap without."], "caution": "Some of these results are doubtful; see the notes after them.", "structure": {"cell": {"a": 6.374, "b": 6.328, "c": 10.952, "beta": 125.24}, "sites": [["Ra", "4e", 0.2562, 0.018, 0.7505], ["Sr", "2a", 0, 0, 0], ["U", "2d", 0.5, 0, 0.5], ["O", "4e", 0.2005, 0.0139, 0.2725], ["O", "4e", 0.2873, 0.7073, 0.0373], ["O", "4e", 0.3369, 0.2463, 0.041]], "relaxed_in": "r²SCAN", "starting_structure": "a guess, made by putting other elements into another crystal's structure, with its cell estimated from like compounds, by learned potentials and a fit to DFT's volumes"}, "values": {"refractive_index_at_long_wavelengths": 1.94, "electronic_permittivity": 3.75, "refractive_index_at_589_nm": 1.97, "refractive_index_at_589_nm_by_polarisation": {"along b": 1.97, "nearly perpendicular to the ab plane": 1.97, "at 10° from a": 1.98}, "birefringence_at_long_wavelengths": 0.01, "birefringence_at_589_nm": 0.011, "abbe_number": 37, "onset_of_direct_absorption_at_1_per_μm_eV": 4.76, "onset_above_band_gap_eV": 0.6, "onset_of_direct_absorption_at_10_per_μm_eV": 5.14, "direct_absorption_at_589_nm_per_μm": 0, "efficiency_of_an_ideal_solar_cell_0.5_μm_thick_by_direct_absorption_percent": 0.0}, "ground_state": {"method": "r²SCAN", "program": "dft", "energy_above_hull_meV_per_atom": 0, "magnetic_order": "none"}, "notes_on_the_results": {"notes": ["Every transition is moved up by 1.67 eV, which makes the least direct gap 4.18 eV, as in HSE06. That is also its band gap, to within 0.02 eV.", "The transition across r²SCAN's least direct gap, at Γ, is forbidden or nearly so: its Kane energy 2|p|²/m is under 0.01 eV. No transition at that point up to 3.0 eV higher has a mean Kane energy of 1 eV.", "Direct absorption that is under 1 per μm, but can still matter in a thick piece, begins at the least direct gap of 4.18 eV.", "The polarisations' onsets lie close together: their spread, from where one reaches 1 per μm to where all do, is 0.04 eV.", "Up to 11 eV, the mean ε₂, smoothed by 0.1 eV, has peaks of 3.5 at 5.7 eV, 2.1 at 6.8 eV, 4.9 at 7.8 eV and 5.4 at 9.2 eV.", "Spin–orbit coupling, which is left out, narrows the least direct gap by 0.40 eV, and may move the onsets by as much."]}, "run_times": {"this_property": ["HSE06 single point with band energies (20 atoms, 24 k-points, bands at 5 k-points): 6.7 min on 32 vCPUs (Intel Xeon).", "r²SCAN single point with independent-particle optics, 2 runs (20 atoms, 60 k-points): 77 s (1 k-point for the optics, 89 empty bands) and 21 min (126 empty bands, k·p interpolation between the k-points) on 4 vCPUs (Intel Xeon).", "Together these used 5.0 vCPU-hours."]}}